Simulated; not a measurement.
{"formula": "CsMnSbSe3", "space_group": "Cmc2_1", "property": "electric field gradients and quadrupole couplings", "method": {"name": "r²SCAN+rVV10", "program": "dft", "known_error": "In our tests on 74 crystals, none a known magnet or with a U, 83 quadrupole couplings lay typically 10% from the measured ones, but small ones can be far off, and in four salts with nearly degenerate d orbitals Fe's Mössbauer splittings were mostly 1.6 to 3 times too large."}, "notes": ["The gradients are for atoms at rest. Vzz is the tensor's principal value of largest size. A coupling is the size of eQVzz/h, for the isotope's tabulated quadrupole moment Q (Stone, IAEA, INDC(NDS)-0833, 2021). A site's number counts its element's sites in the structure's order.", "Spin–orbit coupling is left out, which can move the gradients at and beside Sb. In our tests it moved some heavy elements' by next to nothing, and Bi's in Bi₂Se₃ by over half.", "The gradients are those of the magnetic state, whose order, uneven filling of the orbitals or slight distortion can give a site a gradient or an asymmetry that the structure's symmetry forbids. Where it makes a site's atoms differ, the largest is given. An NQR line leaves out the hyperfine field of that order, which would split it.", "The remaining notes are on the crystal's structure and ground state.", "Without a U, the gap in r²SCAN+rVV10 of a compound with moments on an open d shell can be several times too narrow.", "r²SCAN+rVV10 can choose the wrong magnetic order, or give one to a crystal that really has none."], "structure": {"cell": {"a": 4.169, "b": 15.728, "c": 11.202}, "sites": [["Cs", "4a", 0, 0.2379, 0], ["Mn", "4a", 0, 0.0442, 0.5007], ["Sb", "4a", 0, 0.4989, 0.2525], ["Se", "4a", 0, 0.1221, 0.6959], ["Se", "4a", 0, 0.1224, 0.3061], ["Se", "4a", 0, 0.4501, 0.4816]], "relaxed_in": "r²SCAN+rVV10", "starting_structure": "a calculated one, made by putting other elements into a structure from the Materials Project or the Crystallography Open Database and relaxing it with the learned potential PET-OMat"}, "values": {"sites": {"Cs": {"Vzz_1e21_V_per_m2": 6.39, "asymmetry": 0.26, "isotope": "133Cs", "quadrupole_coupling_size_MHz": 0.53, "highest_NQR_line_MHz": 0.113}, "Mn": {"Vzz_1e21_V_per_m2": -3.01, "asymmetry": 0.02, "isotope": "55Mn", "quadrupole_coupling_size_MHz": 24.0, "highest_NQR_line_MHz": 7.19}, "Sb": {"Vzz_1e21_V_per_m2": -4.11, "asymmetry": 0.25, "Vzz_axis": "at 28° to its shortest bond (to Se)", "isotope": "121Sb", "quadrupole_coupling_size_MHz": 53.9, "highest_NQR_line_MHz": 16.0}, "Se1": {"Vzz_1e21_V_per_m2": -8.99, "asymmetry": 0.38}, "Se2": {"Vzz_1e21_V_per_m2": -9.17, "asymmetry": 0.17}, "Se3": {"Vzz_1e21_V_per_m2": 24.3, "asymmetry": 0.25}}}, "ground_state": {"method": "r²SCAN+rVV10", "program": "dft", "energy_above_hull_meV_per_atom": 39, "magnetic_order": "antiferromagnetic"}, "notes_on_the_results": {"notes": ["By Löwdin's projections, Sb's p orbital along the axis of Vzz holds 0.82 electrons, and the two across it 0.82 each on average. These counts move charge from anions to cations, so they compare only between sites with like neighbours, and to about 0.03 electron. In our tests an imbalance of under 0.2 electron followed the gradient poorly."]}, "run_times": {"this_property": ["r²SCAN+rVV10 single point with electric field gradients (24 atoms, 60 k-points, spin-polarised): 3.3 min on 16 vCPUs (Intel Xeon).", "r²SCAN+rVV10 single point (24 atoms, 60 k-points, spin-polarised): 97 s on 16 vCPUs (AMD EPYC).", "Together these used 78 vCPU-minutes."]}}